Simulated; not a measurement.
{"fragment": "Si3H8", "formula": "Si3H8", "covered_by": "Cl*, 8 in the cell, or 6.9 a nm²", "face": "NiSi(111)", "about": "Part of a network of reactions for the thermal atomic layer deposition of NiSi on itself. The slab was cut from the crystal at rev-vdW-DF2's lattice (a = 5.156, b = 3.364, c = 5.600 Å), and is 8.2 Å thick, with its lowest 57% of atoms held and Ni and Si outermost. In rev-vdW-DF2 it had the lowest surface energy, by only 1 to 3%, of 39 endings of 9 low-index faces that aren't polar, each in its smallest cell, at chemical potentials midway between those of the film's equilibria with its two neighbouring solids. In rev-vdW-DF2's tests of this slab with Cl, CO and an adatom, a finer k-mesh than the energies' moved an energy of adsorption by up to 0.01 eV (0.8%), a wider cell (where the site was the same) by 0.009 eV (0.7%), and more held layers by 0.03 eV (2.3%), where the percentages are of those energies' mean size.", "method": "Plane-wave PAW DFT in our DFT code. rev-vdW-DF2 made the structures and vibrations, from starts that learned potentials proposed, and r²SCAN+rVV10, optB88-vdW and RPBE are single points on those structures. optB88-vdW is close kin to rev-vdW-DF2, so their agreement shows little. RPBE has no dispersion, so it binds large fragments too weakly, to the slab and to each other. A star marks what is adsorbed. Energies are electronic, with no zero-point energy unless they say so. PET-MAD ran with D3 dispersion. The slab is Ni42Si48, with its lowest 51 atoms held, in a cell of 1.16 nm² by 27.5 Å, with a dipole correction. Its k-mesh is 2×2 shifted for structures and 3×3 shifted for energies, which are extrapolated from a Gaussian smearing of 0.2 eV. Each energy had a search for lower electronic states. rev-vdW-DF2's also tested for a magnet, and the other methods have spin only where it found one. In a bond or a structure the slab's atoms are marked (s) and the layer's (l), and z is from the slab's highest atom under the layer alone. Atoms count as bonded within 1.22 times the sum of their covalent radii plus 0.1 Å, and hollows of different stacking aren't told apart. Wavenumbers are with the slab held still, so by the reduced mass the stretch of a bond to one of its atoms is too low, by up to about half where that atom is much the lighter. The layer is held still too, so the stretch of a heavy atom's bond to one of its light atoms can be several times too low. The layer's copies are spectators, and whatever the equation names is added to them. Every structure has that same count, which stay whole on the slab but are arranged anew, and its energy is taken against the layer alone, as its own search arranged it, which needn't be the lowest way. What is added can squeeze the spectators into the rest of a small cell, which can cost more than on a wide face at this coverage. Only a metal atom that is added, bare or in a complex, may bond to spectators, and not if one of its ligands is their like. Any other bond to one counts as another species, and so as another step. Whether such a layer would form, or last at a process's temperature, isn't tested here.", "the_layer_alone_in_rev-vdW-DF2": {"copies_by_their_bonds": {"Cl to 1 Si": 6, "Cl to 1 Ni and 1 Si": 2}}, "known_errors": ["Against 9 binding energies of H, O and small molecules on Ru, Rh and Ir, derived from measurements, the mean absolute error was 0.33 eV (29% of the mean size) in rev-vdW-DF2, 0.49 (43%) in r²SCAN+rVV10, 0.33 (29%) in optB88-vdW and 0.29 (25%) in RPBE. In rev-vdW-DF2, all of them were too strong. RPBE's error is mostly that of NH₃ and two alkanes, which it binds too weakly or not at all. In rev-vdW-DF2, 7 differences between them of over 0.2 eV (0.61 on average) were 25% off, and 100% had the right sign. So rev-vdW-DF2 missed our pass mark (0.2 eV and 25%, with differences under 50% off and 85% right in sign). Trends between faces are barely tested. No measured case had a halogen, a precursor or a large ligand, or was on Mo or a compound.", "That check is of clean faces. Among spectators only two values were checked, water's binding among O on Ru and CO's barrier to burning among O on Rh (with 0.44 of a layer, against the measured 0.5), and the mean absolute error was 0.18 eV (20% of the mean size) in rev-vdW-DF2, 0.33 (37%) in r²SCAN+rVV10, 0.18 (21%) in optB88-vdW and 0.27 (30%) in RPBE. These are too few for a pass.", "A lower arrangement may exist. A fragment that is no step's reactant has seldom had such a start.", "Of 161 random states and tops on covered faces, a search twice as long from another seed found one lower by over 0.1 eV for 29 (18%), by 1.12 eV at most, and only a higher one for 25. It found one for 1 of the 2 that had none.", "In 14 random cases with no spin in the narrower cells, VASP's r²SCAN+rVV10 gave the saddles' heights over their two ends within 0.008 eV of this program's on average (1.0% of their mean size), and 0.04 eV at worst."], "search": "The learned potential PET-MAD relaxed 56 starts, and then 72 changes to the lowest. The starts brought the free molecule down onto the layer or into a hole in it, or took its poses from the clean face, so a lower form may lie behind a barrier. Another learned potential relaxed the lowest again. DFT relaxed 6 of the proposed structures.", "reaction": "Si3H8(g) → Si3H8*", "its_energy_eV": {"covered": {"rev-vdW-DF2": -0.56, "r²SCAN+rVV10": -0.62, "optB88-vdW": -0.61, "RPBE": 0.64, "range": "1.26 eV, 207% of their mean size (0.06 eV without RPBE)", "signs": "differ, but only by RPBE's"}, "clean": {"rev-vdW-DF2": -0.6, "r²SCAN+rVV10": -0.63, "optB88-vdW": -0.67, "RPBE": 0.28}}, "rise_from_the_clean_face_eV": {"rev-vdW-DF2": 0.04, "r²SCAN+rVV10": 0.01, "optB88-vdW": 0.06, "RPBE": 0.37, "range": "0.36 eV, 300% of their mean size (0.05 eV without RPBE)", "signs": "too near zero to tell"}, "in_rev-vdW-DF2": {"bonded": "Si to 1 Ni; H to 1 Ni", "bonded_on_the_clean_face": "no bond to the slab", "bonds_to_the_slab_Å": {"Si8–Ni(s)": [2.69], "H9–Ni(s)": [1.62]}, "own_bonds_Å": {"Si1–H2": 1.49, "Si1–H3": 1.49, "Si1–H4": 1.49, "Si1–Si5": 2.35, "Si5–H6": 1.5, "Si5–H7": 1.5, "Si5–Si8": 2.36, "Si8–H9": 1.58, "Si8–H10": 1.49, "Si8–H11": 1.49}, "bader_charge_e": 0.17, "bader_charges_e": {"Si1": 2.03, "Si5": 1.31, "Si8": 1.8}, "work_function_eV": {"the_layer_alone": 5.57, "with_it": 5.13}, "wavenumbers_cm-1": "35 45 64 75 106 141 158 190 328 356 412 443 469 488 576 649 674 706 729 844 862 890 917 922 1314 1674 2114 2147 2151 2154 2163 2178 2181", "to_the_nearest_spectators_Å": ["H11–Cl(l) 2.62", "H9–Cl(l) 2.65", "H10–Cl(l) 2.94"], "structure_Å": "Si1 0.00 0.00 5.24; H2 -1.24 0.08 4.41; H3 0.67 1.33 5.27; H4 -0.36 -0.39 6.64; Si5 1.49 -1.61 4.41; H6 2.65 -1.73 5.36; H7 0.86 -2.96 4.28; Si8 2.56 -1.16 2.35; H9 1.28 -1.14 1.43; H10 3.36 0.09 2.32; H11 3.40 -2.35 2.03; Ni(s) 1.60 -1.02 -0.16; Cl(l) 4.22 -4.83 1.83; Cl(l) -1.23 -1.83 1.91; Cl(l) 6.00 1.34 1.97"}, "notes": ["Si3H8* is bound differently on the clean face (no bond to the slab), so the two faces' values are of unlike states."], "doubts": ["Some of these results are doubtful; see the notes after them."], "notes_on_the_results": {"doubts": ["In rev-vdW-DF2 1 of 6 starts of Si3H8* didn't stay as they were. The lowest of those became SiH3SiH2SiH2* + H*, 0.70 eV above the given state, which may be short-lived.", "In rev-vdW-DF2 3 of 5 starts of Si3H8* on the clean face didn't stay as they were. The lowest of those became SiH3SiH2SiH2* + H*, 0.87 eV below the given state, which may be short-lived."]}, "run_times": ["a search for a fragment's layers with the learned potential PET-MAD (106 atoms): 2,197 s on 16 vCPUs (AMD EPYC).", "anneals by molecular dynamics, and relaxations with a learned potential, and not DFT (98 atoms): 112 s on one shared H100.", "relaxations with a learned potential, and not DFT, 2 runs (98 to 109 atoms): 1 to 2 s each on one shared H100.", "rev-vdW-DF2 relaxation of a slab in our DFT code, 10 runs (98 to 109 atoms): 70 to 298 s each on 16 vCPUs (AMD EPYC, Intel Xeon).", "rev-vdW-DF2 single point on a slab in our DFT code, with a search for lower electronic states, 7 runs (98 to 109 atoms): 30 to 817 s each on 16 vCPUs (AMD EPYC, Intel Xeon).", "a search for a fragment's poses with the learned potential PET-MAD (101 atoms): 1,032 s on 16 vCPUs (AMD EPYC).", "a search for a fragment's poses among spectators with the learned potential PET-MAD (109 atoms): 957 s on 16 vCPUs (AMD EPYC).", "r²SCAN+rVV10 single point on a slab in our DFT code, with a search for lower electronic states, 4 runs (98 to 109 atoms): 129 to 529 s each on 16 vCPUs (AMD EPYC, Intel Xeon).", "optB88-vdW single point on a slab in our DFT code, with a search for lower electronic states, 4 runs (98 to 109 atoms): 57 to 130 s each on 16 vCPUs (AMD EPYC, Intel Xeon).", "RPBE single point on a slab in our DFT code, with a search for lower electronic states, 4 runs (98 to 109 atoms): 54 to 187 s each on 16 vCPUs (Intel Xeon).", "rev-vdW-DF2 force constants of an adsorbate by finite differences in our DFT code, 2 runs (109 atoms): 350 to 1,043 s each on 16 vCPUs (AMD EPYC, Intel Xeon).", "rev-vdW-DF2 relaxation with a molecule's height held in our DFT code, with the learned potential PET-MAD choosing the steps, 2 runs (109 atoms): 116 to 186 s each on 16 vCPUs (Intel Xeon)."]}